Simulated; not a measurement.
{"formula": "ScAg4Zn5", "space_group": "P4/mmm", "property": "magnetic ground state among collinear orders", "method": {"name": "r²SCAN", "program": "dft", "known_error": "On metals with no moment on V to Ni or in an f shell in our tests, it told rightly whether a magnet has a net moment or is an antiferromagnet in 4 of 7, gave moments to 7 of 18 that have no magnetic order, and made weak magnets' moments several times too large. Its competing phases and elements may have used any of our builds. Put on one zero, their energies agreed within 0.13 meV per atom in nine of ten, but about one magnetic run in fifty ended in another state."}, "notes": ["The moments are spins alone, and a site's is that within a sphere whose radius is about 0.4 of its atom's shortest bond."], "caution": "Some of these results are doubtful; see the notes after them.", "structure": {"cell": {"a": 3.143, "c": 16.274}, "sites": [["Sc", "1a", 0, 0, 0], ["Ag", "2g", 0, 0, 0.2104], ["Ag", "2g", 0, 0, 0.4035], ["Zn", "1d", 0.5, 0.5, 0.5], ["Zn", "2h", 0.5, 0.5, 0.1148], ["Zn", "2h", 0.5, 0.5, 0.3065]], "relaxed_in": "r²SCAN", "starting_structure": "a calculated one from the Alexandria database"}, "values": {"magnetic_order": "antiferromagnetic", "kind_of_order_is_decided_in_this_method": false, "net_moment_μB_per_formula_unit": 0.0, "site_moments_μB": {"Sc": [0.14, -0.14]}, "list_of_orders": [{"order": "parallel spins", "energy_meV_per_magnetic_atom": 0}, {"order": "the ground state's order (spins opposed in all of the Sc–Sc pairs at 16.27 Å)", "energy_meV_per_magnetic_atom": 0.6}, {"order": "no moments", "energy_meV_per_magnetic_atom": 4.9}]}, "ground_state": {"method": "r²SCAN", "program": "dft", "energy_above_hull_meV_per_atom": 64}, "notes_on_the_results": {"notes": ["By their coarse meshes of k-points, the list's energies can be several meV off.", "The magnetic order is undecided, since the lowest states are too close to rank with confidence. The values are for one of them. Spins are parallel out to 16.02 Å, and opposed in all of the Sc–Sc pairs at 16.27 Å and in all at 16.57 Å. The spins form alternating (001) layers, 16.3 Å apart. DFT often gives a metal weak moments that the real one lacks, so this one's may not be real.", "This is the lowest state found from seven collinear starts. The list's distances and energies, per Sc, are from rougher runs with fewer k-points, on the structure relaxed from parallel spins. With the full k-points, and relaxed only where that promised a gain, this state lies 0.5 meV per Sc below parallel spins. Relaxing this order promised next to no gain, so its structure is the one to which the parallel start relaxed."]}}